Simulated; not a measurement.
{"formula": "Ni8Ge2Sb", "space_group": "C2/m", "property": "optical response and colour of a metal", "method": {"name": "r²SCAN", "program": "dft", "known_error": "In our tests on 21 metals, its reflectance near 633 nm missed the measured one by 4 percentage points in the median, but by 19 to 28 in copper, TiN and AuAl₂, and in an earlier test by 38 in VN."}, "notes": ["The spectrum is that of independent particles, without local fields or spin–orbit coupling. The free electrons' damping isn't calculated, but taken as 0.1 eV. The transitions between bands are smeared by 0.1 eV, and their lifetimes, which would smooth peaks and dips, are left out.", "A reflectance is a flat surface's at normal incidence, and the colour is that of its mirror reflection in daylight. They and ε are means over polarisations. The film is free-standing and has that mean ε, and the sunlight is AM1.5G. The sphere is far smaller than the wavelength, and a value for a range is a mean over photon energy.", "The lowest plasmon is taken as the first energy at which ε₁ rises through zero with an ε₂ under 2, or under 5 if that zero is sharp. The strongest peak of energy loss can lie far higher. Over 8 eV ε₁ often grazes zero, so the plasmon can be many eV wide, and another zero could have counted. Its energy hasn't been tested against measurement."], "values": {"unscreened_plasma_energy_of_free_electrons_eV": 4.15, "least_unscreened_plasma_energy_over_polarisations_eV": 3.68, "polarisation_of_plasmon_and_onset": "in the direction in which the crystal conducts best", "lowest_plasmon_eV": 17.76, "interband_onset_eV": null, "reflectance_percent": {"450 nm": 45, "550 nm": 52, "633 nm": 55, "650 nm": 56}, "permittivity_at_633_nm": {"ε1": -3.7, "ε2": 16}, "interband_ε2": {"0.5 eV": 57, "0.75 eV": 48, "1 eV": 35, "1.25 eV": 25, "1.5 eV": 21, "2 eV": 15, "3 eV": 9.5, "5 eV": 9.5}, "plasmonic_quality_−ε1/ε2_at_633_nm": 0.23, "colour_CIELAB": {"L*": 77, "a*": 0, "b*": 7, "C*": 7}, "sunlight_absorbed_by_an_opaque_piece_percent": 40, "daylight_through_a_10_nm_film_percent": 31, "width_of_hyperbolic_range_eV": 0.0, "absorption_of_a_small_sphere_in_water_um2_per_um3": {"400 to 700 nm": 21, "700 to 1350 nm": 5.7}, "mean_interband_ε2_from_800_to_2500_nm": 36}, "structure": {"cell": {"a": 13.138, "b": 3.668, "c": 5.843, "beta": 110.83}, "sites": [["Ni", "4i", 0.0926, 0, 0.4692], ["Ni", "4i", 0.1773, 0, 0.9255], ["Ni", "4i", 0.3349, 0, 0.7596], ["Ni", "4i", 0.4653, 0, 0.2711], ["Ge", "4i", 0.2977, 0, 0.3291], ["Sb", "2a", 0, 0, 0]], "relaxed_in": "r²SCAN", "starting_structure": "a calculated one from the Alexandria database"}, "ground_state": {"method": "r²SCAN", "program": "dft", "energy_above_hull_meV_per_atom": 71, "magnetic_order": "none"}, "notes_on_the_results": {"notes": ["The free electrons' plasma energy is 4.15 eV (4.6 at 41° from c, 4.1 along b and 3.7 at 20° from a). The plasmon is given for light polarised in the direction in which the crystal conducts best. That polarisation's ε₁ first rises through zero at 2.87 eV, but with an ε₂ of 10 that is too damped to count as a plasmon. The lowest zero that is sharp, or has little loss, is the plasmon at 17.76 eV.", "For light polarised in the direction in which the crystal conducts best, the ε₂ of the transitions between bands is already over 1 at 0.3 eV, the lowest energy that is looked at, so no onset is given. A clear window, in which it stays under 1 just above the plasmon, is looked for only where the plasmon lies under 5 eV.", "At 633 nm, depending on the polarisation, the reflectance runs from 54 to 57%, a contrast of 3 points.", "The absorption of a small sphere of it in water has no strong, clear peak between 0.5 and 5 eV, but rises to 44 μm² per μm³ by 5 eV. The sphere's plasmon needs ε₁ near −3.5 and a small ε₂.", "From 2.81 eV to 3.05 eV, ε₁ is negative for one polarisation and positive for another, and that is the widest of several such stretches. But to count as hyperbolic it has to be larger in size than ε₂ in both, and no such range is 0.05 eV wide. Within that stretch it comes nearest at 2.94 eV, where ε is −0.43 + 9.8i at 6° from a and 0.42 + 10i nearly perpendicular to the ab plane."]}, "run_times": {"this_property": ["r²SCAN single point with independent-particle optics (11 atoms, 450 k-points, 178 bands, k·p interpolation between the k-points): 1.9 min on 16 vCPUs (Intel Xeon)."]}}